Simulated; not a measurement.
{"property": "migration barrier of a dopant or an impurity", "host": "C", "host_structure": "diamond-cubic", "guest": "Pt", "defect": "interstitial Pt", "charge": 0, "unpaired_electrons": 0, "choice_of_charge": "A rough first look in r²SCAN tried the charges +2, +1 and 0. This one was taken as the lowest of those over part of the gap. It needn't be the stable one at a given Fermi level.", "definition": "The highest point of the lowest path that was found on which the guest can travel without end in at least one direction, counted from the defect's lowest form (a form is a relaxed local minimum), at a fixed charge and spin. As for diffusion in equilibrium, the path needn't pass through that form, though a guest that starts there has to get out of it first. The guest may take a host atom's site while that atom stays beside it (within 3.3 Å for the lowest form, unless the path has a lower one, and about 4.7 Å on the way, or 0.3 Å more in the larger cell). It leaves out the energy to form the defect, and any trapping at others.", "method": "Plane-wave PAW DFT in our DFT code, on the host's r²SCAN lattice, with the supercell fixed and all atoms free. Forms were relaxed from many starts and joined by climbing-image elastic bands, in r²SCAN at 420 eV, in 128 sites with one mean-value k-point. The search then went on from its low forms and hops in 432 sites with the Γ point. In all it took 174 relaxations and 203 bands in r²SCAN. r²SCAN's barrier is from single points on the deciding structures, at 520 eV with one mean-value k-point. HSE06's adds to each of those the change from r²SCAN to HSE06 in the 128-site cell, where both relaxed the forms and the bands. HSE06 had no search of its own. The barrier has no spin polarisation. Single points at 420 eV, with the searches' k-points, then tested the lowest form and the highest saddle against r²SCAN's triplet and, if that lay under 2.5 eV above, against a start with opposite spins. Warnings about magnetism can come from those. There is no zero-point, thermal, spin–orbit or added dispersion term.", "known_errors": "Against measured barriers of interstitials, r²SCAN missed 13 in covalent semiconductors, mostly silicon, by 0.11 eV on average (at worst 0.75 too low); 5 of H, Li and He in TiO₂, SnO₂ and In₂O₃ by 0.42 eV on average (at worst 1.15 too low); and 10 loosely measured ones, most in nitrides, by 0.43 eV on average (at worst 1.15 too low). HSE06 did about as well. None was of a halogen or in HfO₂, ZrO₂ or Al₂O₃, and a measured barrier can include trapping or be along a harder direction. The search can miss a lower form or path. A second one, with other random starts and twice the effort, moved 3 of 97 barriers by over 0.1 eV. VASP, on the same structures, came within 0.02 eV of 18 r²SCAN barriers of closed-shell defects in hosts with a gap, on average, and 0.11 at worst.", "migration_barrier_eV": {"r2SCAN": 4.66, "HSE06": 4.7}, "r2SCAN_barrier_is_for_travel": "in all three dimensions", "directions": {"about": "These are r²SCAN's as relaxed, and those by extent count from form A. Directions and planes are in the conventional cell, and stand for their equivalents, which together may span more dimensions than one path does. All but the lowest had a lighter search, and so are upper bounds.", "r2SCAN_barriers_by_extent_of_travel_eV": {"in all three dimensions": 4.67}, "if_it_never_rests_on_a_host_site": {"r2SCAN_barrier_eV": 6.34, "from_a_form_whose_r2SCAN_energy_is_eV": 0.07, "which_is": "Pt 0.7 Å from a site of C, with a displaced C atom 2.0 Å from it. Nearest to the guest are 7 C at 2.02 to 2.20 Å."}}, "path": {"about": "Structures and energies here are r²SCAN's as relaxed, before the final single points, and energies count from form A. A letter stands for all of a form's copies by symmetry, and a hop may be taken either way. Up to five of the lowest forms are listed, with those on the path. Other atoms than those named may lie well off their sites.", "forms": {"A": {"r2SCAN_energy_eV": 0.0, "is": "Pt 0.6 Å from a site of C, with a displaced C atom 2.3 Å from it. Nearest to the guest are 8 C at 1.97 to 2.26 Å."}, "B": {"r2SCAN_energy_eV": 0.07, "is": "Pt 0.7 Å from a site of C, with a displaced C atom 2.0 Å from it. Nearest to the guest are 7 C at 2.02 to 2.20 Å."}, "C": {"r2SCAN_energy_eV": 0.1, "is": "Pt 0.7 Å from a site of C, with a displaced C atom 2.2 Å from it. Nearest to the guest are 8 C at 1.96 to 2.24 Å."}, "D": {"r2SCAN_energy_eV": 0.63, "is": "Pt 0.6 Å from a site of C, with a displaced C atom 2.0 Å from it. Nearest to the guest are 8 C at 1.95 to 2.27 Å."}, "E": {"r2SCAN_energy_eV": 0.73, "is": "Pt 0.6 Å from a site of C, with a displaced C atom 2.0 Å from it. Nearest to the guest are 7 C at 1.99 to 2.11 Å."}, "F": {"r2SCAN_energy_eV": 0.92, "is": "Pt on a site of C, with a displaced C atom 2.5 Å from it. Nearest to the guest are 5 C at 1.87 to 2.03 Å."}, "G": {"r2SCAN_energy_eV": 0.99, "is": "Pt 0.7 Å from a site of C, with a displaced C atom 2.3 Å from it. Nearest to the guest are 8 C at 1.97 to 2.26 Å."}, "H": {"r2SCAN_energy_eV": 1.13, "is": "Pt 0.8 Å from a site of C, with a displaced C atom 2.3 Å from it. Nearest to the guest are 7 C at 2.02 to 2.11 Å and 1 C at 2.34 Å."}, "I": {"r2SCAN_energy_eV": 1.48, "is": "Pt 0.5 Å from a site of C, with a displaced C atom 3.1 Å from it. Nearest to the guest are 7 C at 1.89 to 2.36 Å."}, "J": {"r2SCAN_energy_eV": 1.62, "is": "Pt 0.8 Å from a site of C, with a displaced C atom 2.2 Å from it. Nearest to the guest are 8 C at 2.06 to 2.20 Å and 2 C at 2.53 Å."}, "K": {"r2SCAN_energy_eV": 1.71, "is": "Pt 0.7 Å from a site of C, with a displaced C atom 2.1 Å from it. Nearest to the guest are 7 C at 1.96 to 2.08 Å and 1 C at 2.43 Å."}, "L": {"r2SCAN_energy_eV": 1.76, "is": "Pt 0.8 Å from a site of C, with a displaced C atom 4.0 Å from it. Nearest to the guest are 7 C at 2.00 to 2.26 Å."}}, "hops": [{"hop": 1, "between": ["A", "L"], "largest_moves": "C by 1.4 Å", "r2SCAN_energies_along_it_eV": [0.0, 2.02, 3.34, 2.76, 1.76]}, {"hop": 2, "between": ["H", "L"], "largest_moves": "C by 1.8 Å", "r2SCAN_energies_along_it_eV": [1.13, 1.87, 2.6, 2.97, 4.67, 3.0, 1.76], "is_the_highest": true}, {"hop": 3, "between": ["K", "H"], "largest_moves": "C by 0.7 Å and C by 0.6 Å", "r2SCAN_energies_along_it_eV": [1.72, 2.03, 2.53, 1.54, 1.13]}, {"hop": 4, "between": ["C", "K"], "largest_moves": "C by 0.9 Å and C by 0.7 Å", "r2SCAN_energies_along_it_eV": [0.1, 1.29, 2.76, 3.05, 1.72]}, {"hop": 5, "between": ["G", "C"], "largest_moves": "C by 0.9 Å and C by 0.7 Å", "r2SCAN_energies_along_it_eV": [0.99, 2.27, 4.09, 1.6, 0.1]}, {"hop": 6, "between": ["G", "J"], "largest_moves": "C by 0.8 Å and C by 0.7 Å", "r2SCAN_energies_along_it_eV": [0.99, 1.51, 2.28, 1.97, 1.62]}, {"hop": 7, "between": ["L", "I"], "largest_moves": "C by 0.9 Å", "r2SCAN_energies_along_it_eV": [1.76, 2.76, 2.67, 2.39, 1.48]}, {"hop": 8, "between": ["F", "I"], "largest_moves": "C by 1.0 Å", "r2SCAN_energies_along_it_eV": [0.92, 1.28, 1.99, 2.75, 1.48]}, {"hop": 9, "between": ["F", "F"], "largest_moves": "C by 1.4 Å", "r2SCAN_energies_along_it_eV": [0.92, 2.29, 3.78, 4.27, 2.49, 0.92]}], "a_sequence_of_hops_that_repeats": [1, 2, 3, 4, 5, 6, 6, 5, 4, 3, 2, 7, 8, 9, 8, 7, 1], "at_the_highest_saddle": "Nearest to the guest are 6 C at 1.99 to 2.06 Å."}, "r2SCAN_as_relaxed_by_sites_in_the_supercell_eV": {"128": 4.44, "432": 4.67, "128, for the larger cell's form and saddle": 4.44}, "structures": {"about": "The cells are the host's r²SCAN ones. The atoms are those within 4.5 Å of the guest, in Å from it, as r²SCAN relaxed them. The saddle needn't lie beside the lowest form.", "space_group": "Fd-3m (227)", "conventional_cell_ang": [[3.56, 0.0, 0.0], [0.0, 3.56, 0.0], [0.0, 0.0, 3.56]], "supercell_ang": [[0.0, 10.68, 10.68], [10.68, 0.0, 10.68], [10.68, 10.68, 0.0]], "lowest_form": ["Pt 0.00 0.00 0.00", "C -1.31 1.30 0.68", "C 0.68 1.30 -1.31", "C -1.33 -0.65 -1.33", "C 1.28 -1.30 -0.81", "C -0.81 -1.30 1.28", "C 1.51 0.45 1.51", "C 1.39 -1.73 0.44", "C 0.43 -1.73 1.39", "C -0.35 2.15 1.50", "C 1.50 2.15 -0.35", "C 1.50 0.39 -2.22", "C -2.22 0.39 1.50", "C -2.25 -1.48 -0.43", "C -0.43 -1.48 -2.25", "C 0.57 1.26 2.37", "C 2.37 1.26 0.57", "C -1.41 -2.35 0.45", "C 0.45 -2.35 -1.41", "C 2.37 -0.52 -1.36", "C -1.36 -0.52 2.37", "C -0.31 2.12 -2.11", "C -2.12 2.12 -0.31", "C -2.13 0.33 -2.13", "C 0.56 3.01 0.56", "C 0.54 -0.54 -3.06", "C -3.06 -0.54 0.54", "C -0.37 -3.20 -0.37", "C 3.22 0.32 -0.34", "C -0.34 0.32 3.22", "C 2.39 -0.53 2.39", "C -1.21 3.00 -1.21", "C -1.22 1.22 -3.00", "C -3.00 1.22 -1.22", "C 2.51 -2.46 0.80", "C 0.80 -2.46 2.52", "C -0.33 3.89 -0.33", "C 1.55 -1.45 3.33", "C 3.33 -1.45 1.55", "C -0.34 0.34 -3.92", "C -3.92 0.34 -0.34", "C -1.22 3.03 2.37", "C 2.37 3.03 -1.22", "C 2.37 1.25 -3.07", "C -3.07 1.25 2.37", "C 1.60 -3.39 1.60", "C -1.28 -2.36 -3.09", "C -3.09 -2.36 -1.28", "C -2.16 -3.24 1.43", "C 1.43 -3.24 -2.16", "C 1.45 2.13 3.26", "C 3.26 2.13 1.45", "C 3.26 -1.45 -2.16", "C -2.16 -1.45 3.26", "C 0.59 -4.12 0.59", "C 0.57 -0.57 4.13", "C 4.13 -0.57 0.57", "C 0.56 3.02 -3.01", "C -3.01 3.02 0.56", "C -3.03 -0.55 -3.03", "C 1.45 3.90 1.45", "C 3.24 2.12 -2.12", "C -2.12 2.12 3.24", "C 1.44 -1.44 -3.92", "C -3.92 -1.44 1.44", "C -2.15 -3.23 -2.15", "C 4.12 1.22 -1.22", "C -1.22 1.22 4.12", "C -1.24 -4.12 -1.24", "C 2.35 3.01 2.35", "C 2.34 -2.34 -3.03", "C -3.03 -2.34 2.34"], "highest_saddle": ["Pt 0.00 0.00 0.00", "C -0.97 -1.22 -1.24", "C 0.58 1.34 1.36", "C -1.37 -0.58 1.38", "C -1.39 1.38 -0.54", "C 1.44 0.54 -1.35", "C 1.40 -1.41 0.54", "C 0.01 -1.48 -2.01", "C 0.49 1.41 -2.21", "C 1.41 2.24 0.45", "C 1.40 0.42 2.25", "C -0.45 2.27 -1.35", "C -0.44 -1.40 2.25", "C 0.48 -2.28 1.37", "C 2.29 -0.49 1.37", "C 2.31 1.36 -0.45", "C -1.48 -2.27 -0.39", "C -2.31 -1.40 0.51", "C -1.61 -0.33 -2.21", "C -2.38 0.54 -1.35", "C -0.53 0.55 -2.97", "C -0.40 2.18 2.19", "C -2.20 0.40 2.21", "C -2.21 2.20 0.42", "C 0.47 3.11 -0.45", "C 0.47 -0.48 3.11", "C -0.43 -3.13 0.44", "C 0.43 -0.74 -3.10", "C 3.16 0.42 0.45", "C -3.17 -0.45 -0.43", "C 2.39 -0.46 -2.13", "C 2.28 -2.26 -0.39", "C 0.80 -2.51 -2.29", "C -1.30 1.29 3.09", "C -1.30 3.08 1.32", "C -3.09 1.30 1.32", "C 3.22 -1.36 -1.26", "C 1.71 -1.47 -2.98", "C 1.47 -3.25 -1.28", "C -0.42 3.99 0.44", "C -0.42 0.41 3.99", "C -4.02 0.43 0.45", "C -1.32 3.13 -2.26", "C 2.27 1.31 3.13", "C 2.27 3.12 1.33", "C 1.35 2.22 -3.15", "C -1.32 -2.28 3.13", "C 0.48 -4.05 -0.43", "C -2.25 -3.16 -1.34", "C 3.18 2.23 -1.34", "C -2.29 -1.32 -3.15", "C 1.36 -3.17 2.24", "C 3.17 -1.37 2.24", "C 4.08 -0.47 -0.41", "C -3.16 -2.27 1.36", "C -3.19 1.37 -2.25", "C 0.48 3.08 3.10", "C -3.11 3.10 -0.46", "C -3.10 -0.48 3.11", "C 1.36 3.99 -1.35", "C 0.31 -0.48 -4.39", "C 1.36 -1.37 4.00", "C 2.26 3.10 -2.24", "C 3.15 2.21 2.22", "C -1.32 -4.03 1.32", "C -4.02 -1.35 -1.34", "C -2.24 2.23 -3.13", "C -2.22 -3.15 2.23", "C 4.04 1.31 1.33", "C -1.33 1.33 -4.04", "C -3.13 -2.25 -2.24", "C 2.25 -2.26 3.12", "C 3.18 0.42 -3.11", "C 3.16 -3.15 0.47"]}, "warnings_in_any_run_including_those_set_aside": {"cutoff_below_recommended": "The cutoff of 420 eV is below the recommended 500 eV.", "neb_end_point": "The first end point is at least 0.645 eV higher than another geometry on the same side of the energy maximum, so the barrier from this end point is underestimated.", "neb_electronic_states": "The barrier may be based on energies from two different electronic states.", "barrier_in_doubt": "The path is highest at an end point, so it has no barrier, to the accuracy of force_tolerance.", "lost_moment": "An atom or the cell lost its initial magnetic moment."}, "run_times": ["a first look at one charge, with several r²SCAN relaxations side by side, in our DFT code (129 atoms): 199 s on 16 vCPUs (AMD EPYC).", "a stretch of the search, which is many r²SCAN relaxations and elastic bands, in our DFT code, 5 runs (129 to 433 atoms): 866 to 7,582 s each on 16 vCPUs (AMD EPYC).", "r²SCAN single point, in our DFT code, 2 runs (129 atoms): 14 to 20 s each on 16 vCPUs (AMD EPYC).", "r²SCAN single point, at the higher cutoff and on the finer mesh, in our DFT code, 7 runs (433 atoms): 69 to 82 s each on 16 vCPUs (AMD EPYC).", "relaxations in r²SCAN and then in HSE06, in our DFT code, 3 runs (129 atoms): 55 to 69 s each on 16 vCPUs (AMD EPYC).", "elastic bands in r²SCAN and then in HSE06, with their ends' relaxations, in our DFT code, 4 runs (129 atoms): 326 to 511 s each on 16 vCPUs (AMD EPYC).", "HSE06 single point, in our DFT code (129 atoms): 49 s on 16 vCPUs (AMD EPYC).", "r²SCAN single points that test a closed shell against spin-polarised states, in our DFT code (433 atoms): 282 s on 16 vCPUs (AMD EPYC).", "r²SCAN and HSE06 single points that test a closed shell against spin-polarised states, in our DFT code, 2 runs (129 atoms): 210 to 227 s each on 16 vCPUs (AMD EPYC)."]}